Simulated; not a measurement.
{"formula": "SrBePaN3", "space_group": "P2_1/m", "property": "band gap", "method": {"name": "HSE06, without phonons or spin–orbit coupling, but for the values that name the coupling", "program": "dft", "known_error": "In our three tests on gaps that end in an empty f level, HSE06 without spin–orbit coupling lay 0 to 1.1 eV above the measured optical gap."}, "notes": ["HSE06's band edges were sought on its k-mesh, at points where the ground state's bands lie at or near their edges, and where its own levels pointed to a narrower gap. So a place that symmetry doesn't fix is usually taken from those bands, and is only rough.", "The change that spin–orbit coupling makes to the gap is from HSE06 made self-consistent with it.", "Coordinates of k are in the reciprocal axes of the conventional cell.", "The remaining notes are on the crystal's structure and ground state.", "Few compounds of Pa have been made, so a missing competing phase is likelier than usual."], "values": {"band_gap_eV": 3.11, "gap_type": "indirect", "valence_top_at": "near k = (0, 0.24, 0.5)", "conduction_bottom_at": "Γ", "least_direct_gap_eV": 3.38, "least_direct_gap_at": "Γ", "band_gap_with_spin_orbit_eV": 2.97, "least_direct_gap_with_spin_orbit_eV": 3.37}, "structure": {"cell": {"a": 7.098, "b": 3.468, "c": 7.391, "beta": 102.24}, "sites": [["Sr", "2e", 0.226, 0.25, 0.1798], ["Be", "2e", 0.5986, 0.25, 0.0671], ["Pa", "2e", 0.1821, 0.25, 0.6645], ["N", "2e", 0.4808, 0.25, 0.847], ["N", "2e", 0.8415, 0.25, 0.1386], ["N", "2e", 0.853, 0.25, 0.5498]], "relaxed_in": "r²SCAN", "starting_structure": "a calculated one from the Alexandria database"}, "ground_state": {"method": "r²SCAN", "program": "dft", "energy_above_hull_meV_per_atom": 46, "band_gap_eV": 2.13, "band_gap_with_spin_orbit_eV": 1.96, "magnetic_order": "none"}, "run_times": {"this_property": ["HSE06 single point with band energies, 2 runs (12 atoms): 38 s (30 k-points, bands at 3 k-points) and 2.4 min (48 k-points, bands at 10 k-points) on 16 vCPUs (Intel Xeon).", "HSE06+SOC single point with band energies (12 atoms, 30 k-points, bands at 3 k-points): 2.8 min on 16 vCPUs (Intel Xeon).", "Together these used 94 vCPU-minutes."]}}